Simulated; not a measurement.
{"series": "Crystals of Rh2 with 4 ligands bound by 2 N to 2 metal atoms", "what_changes": "the ligands, or the crystal's form", "about": "These values are gathered from the members' own records, and the series may have further members that aren't given here. A pair of members is compared in the methods that have both. The methods disagree on it if two put it in opposite orders, each by more than any stated margin, and it's otherwise too close to tell if one is within that margin. Signs are counted likewise. A percentage is null where the mean size is within the margin. Agreement between methods doesn't show that they're right.", "quantities": [{"quantity": "the static energy of sublimation, in kJ/mol", "methods_and_checks": ["Plane-wave PAW DFT in VASP 6.6.1, at 520 eV, without spin–orbit coupling. rev-vdW-DF2 relaxed the crystal, with its cell and in its starting symmetry unless a mode at Γ proved clearly unstable, and the free molecule. r²SCAN-D4, r²SCAN+rVV10 and, in all but the dearest crystals, PBE0-D4 are single points on those structures. The compound is taken to stay this crystal and to evaporate whole: melting, other crystal forms, the loss of a ligand and decomposition weren't calculated, so a value doesn't show that it can be sublimed. In a check against measurements, rev-vdW-DF2 met our marks for enthalpies and temperatures, but missed our mark for changes between like compounds. They're mostly halides, carbonyls, cyclopentadienyls and β-diketonates, with no amide or alkoxide. Some vibrations, single points and gases' shapes were redone after its first scores. On 69 measured crystals the enthalpy's mean error was 13% in rev-vdW-DF2, 13% in r²SCAN-D4, 19% in r²SCAN+rVV10 and 11% in PBE0-D4, with biases of +8%, +3%, +17% and +3%. Part of that is the measurements', as two of one compound differ by 13% on average, in the 39 that have several. In rev-vdW-DF2 the change between 92 like pairs was off by 14 kJ/mol (81% of its mean size), with the right sign in 40 of the 53 changes of 10 kJ/mol or more. On 29, the kelvins at which a measured pressure is reached were off by 8%, 12%, 8% and 12%, in that order of methods, and the pressures by a mean 1.0, 1.6, 1.0 and 1.7 powers of ten. For the 16 metal-organics, hypothetical packings included, log10 of the calculated pressure over the measured one averaged +1.2, +1.9, +0.1 and +2.4, and 9 M(acac)3's entropies of sublimation were 12 to 20% too high, which r²SCAN+rVV10's high enthalpies offset. Hypothetical packings were off by 24% in 25 enthalpies and 15% in 6 temperatures, in rev-vdW-DF2. The worst temperature, ZrBr4's, was off by -44%."], "members": [{"member": "Rh2(C11H19N2)4 (C11H19N2 is CC(C)(C)c1cc(C(C)(C)C)[n-]n1) in C2/c, COD 7017908", "rev-vdW-DF2": 183.1, "r²SCAN-D4": 156.5, "r²SCAN+rVV10": 186.8, "PBE0-D4": 152.6}, {"member": "Rh2(C8H10F3N2)4 (C8H10F3N2 is CC(C)(C)c1cc(C(F)(F)F)[n-]n1) in I4_1/a, COD 7017911", "rev-vdW-DF2": 185.2, "r²SCAN-D4": 165.9, "r²SCAN+rVV10": 199.2, "PBE0-D4": 154.7}], "agreement": {"margin": 2.0, "all methods": {"on_each_member's_sign": {"agree": 2, "disagree": 0}, "on_each_pair's_order": {"agree": 1, "disagree": 0}}, "r²SCAN-D4 against rev-vdW-DF2": {"on_each_member's_sign": {"agree": 2, "disagree": 0}, "on_each_pair's_order": {"agree": 1, "disagree": 0}, "mean_difference": -22.9, "mean_absolute_difference_as_percent_of_the_mean_size": 12.5, "mean_absolute_difference_in_changes_between_members_as_percent_of_their_mean_size": 347.6}, "r²SCAN+rVV10 against rev-vdW-DF2": {"on_each_member's_sign": {"agree": 2, "disagree": 0}, "on_each_pair's_order": {"agree": 1, "disagree": 0}, "mean_difference": 8.85, "mean_absolute_difference_as_percent_of_the_mean_size": 4.8, "mean_absolute_difference_in_changes_between_members_as_percent_of_their_mean_size": 490.5}, "PBE0-D4 against rev-vdW-DF2": {"on_each_member's_sign": {"agree": 2, "disagree": 0}, "on_each_pair's_order": {"agree": 1, "disagree": 0}, "mean_difference": -30.5, "mean_absolute_difference_as_percent_of_the_mean_size": 16.6, "mean_absolute_difference_in_changes_between_members_as_percent_of_their_mean_size": 0.0}}}]}